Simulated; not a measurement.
{"formula": "DySBr", "space_group": "Pmmn", "property": "orbital make-up of the electronic states", "method": {"name": "r²SCAN+rVV10, with Löwdin's projections of the states", "program": "our DFT code", "known_error": "In our tests on 61 crystals, our DFT code and VASP agreed within 0.05 eV on a centre and 1 point on a share nine times in ten, but another choice of orbitals often changes a share by 10 to 60% of itself, and typically moves a centre by 0.1 eV, or by 0.3 for an early metal's d and 0.7 for a metal's p."}, "notes": ["Our DFT code projects the states on free atoms' orbitals, made orthogonal by Löwdin's method, and our own script averages over energy, so counts and shares are approximate.", "A shell's centre is the mean energy of the middle 80% of its filled states, over all its element's atoms, and its marks are the means around their 10% and 90% points. Its count includes its share of the bonds, so a formally empty shell has one too.", "Energies are from the valence-band top, and states are counted down to −17 eV. A shell may have gaps between its marks, so its centre is a mean and needn't be a level. Weight in a distant band can pull a mark far out, and the centre too.", "The shares of the highest filled and the lowest empty state are means over any states that are degenerate with them. Those within 0.3 eV can differ, since a flatter band nearby can outweigh that state.", "The rest of the states lies in shells that aren't named, such as most elements' outer s, or in no orbital, as between the atoms. Most metals' empty p shells aren't projected on, so their neighbours' counts and shares take in part of that weight.", "The d shell of Dy is wide enough to take in part of the neighbours' states, so its weight in the filled states can be too high.", "These states are calculated without spin–orbit coupling, which would split Br 4p.", "The remaining notes are on the crystal's structure and ground state.", "Dy is calculated as trivalent, with its 4f electrons held in the core, so their moment and levels are left out. Its PAW file is pslibrary's, regenerated with an added f projector that was set by agreement with VASP.", "The gap in r²SCAN+rVV10 is usually too narrow, but the 4f levels that are left out, above all Pr's and Tb's, can really lie inside a wide gap, and make the real one narrower still."], "structure": {"origin_choice": 2, "cell": {"a": 4.049, "b": 5.351, "c": 7.995}, "sites": [["Dy", "2a", 0.25, 0.25, 0.1414], ["S", "2b", 0.25, 0.75, 0.0886], ["Br", "2b", 0.25, 0.75, 0.6163]], "relaxed_in": "r²SCAN+rVV10", "starting_structure": "a calculated one from the Materials Project"}, "values": {"filled_shells": {"Dy 5d": {"electrons_per_atom": 1.8, "centre_eV": null, "lower_mark_eV": null, "upper_mark_eV": -1.0}, "S 3p": {"electrons_per_atom": 4.7, "centre_eV": -1.54, "lower_mark_eV": -2.9, "upper_mark_eV": -0.5}, "Br 4p": {"electrons_per_atom": 5.4, "centre_eV": -1.77, "lower_mark_eV": -2.8, "upper_mark_eV": -0.7}}, "shares_within_0.3_eV_of_the_valence_band_top_percent": {"S 3p": 70, "Br 4p": 25, "Dy 5d": 3, "the rest": 2}, "shares_within_0.3_eV_of_the_conduction_band_bottom_percent": {"Dy 5d": 78, "S 3p": 8, "Br 4p": 6, "the rest": 8}, "shares_of_the_highest_filled_state_percent": {"S 3p": 90, "Br 4p": 8, "the rest": 2}, "shares_of_the_lowest_empty_state_percent": {"Dy 5d": 75, "S 3p": 9, "Br 4p": 1, "the rest": 14}}, "ground_state": {"method": "r²SCAN+rVV10", "program": "our DFT code", "energy_above_hull_meV_per_atom": 0, "magnetic_order_without_4f_moments": "none"}, "notes_on_the_results": {"notes": ["Part of Dy 5d lies far down, among the s bands, which pull its lower mark down to −11.8 eV, and can pull its centre too, which comes out at −3.03 eV, so neither is given as a value."]}, "run_times": {"this_property": ["Our DFT code, r²SCAN+rVV10 single point with density of states (6 atoms, 120 k-points, 1,078-point k-mesh for the density of states): 13 s on 16 vCPUs (AMD EPYC)."]}}